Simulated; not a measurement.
{"formula": "C8H14N2O9Sr", "space_group": "C2/c", "property": "surface energy and band edges", "of": {"face": "(1 1 0)", "terminations": ["H (out of CHO), with H at 0.14 Å, half a plane of O at 0.64 Å, H at 1.01 Å, O (out of CHO) at 1.30 Å, O (out of CO) at 1.60 Å, H (out of CH2) at 1.88 Å, H at 2.03 Å, H at 2.28 Å, CH (out of CHO3) at 2.50 Å, HO at 2.61 Å, C (out of CH) at 2.90 Å and SrCHO at 3.04 Å beneath it as cut", "H (out of CH), with 3 O (out of CHO3) at 0.40 Å, CH at 0.71 Å, CH (out of CH2) at 0.94 Å, C (out of CO) at 1.28 Å, CH (out of CHO) at 1.53 Å, H at 1.67 Å, HN at 1.95 Å, half a plane of O at 2.16 Å, HN at 2.43 Å, H at 2.53 Å, CO (out of CHO) at 2.83 Å and CO at 3.11 Å beneath it as cut"]}, "method": {"name": "r²SCAN+rVV10 on a slab", "program": "dft"}, "notes": ["The cut isn't flat, but goes round some atoms.", "The cut breaks 3.1 Sr–O (2.57 to 2.89 Å) bonds per nm², besides 7.3 H···O (1.74 to 1.93 Å) hydrogen bonds, for the two new faces together.", "The slab's two sides differ, so its energy and stress are their means, and any pair of numbers is in the order of the terminations.", "The slab is bare and stoichiometric. A learned potential (PET-OMat) chose its cut.", "The remaining notes are on the crystal's structure and ground state.", "The gap in r²SCAN+rVV10 is typically 20 to 30% too narrow, by our tests."], "caution": "Some of these results are doubtful; see the notes after them.", "structure": {"cell": {"a": 23.526, "b": 6.633, "c": 7.964, "beta": 100.95}, "sites": [["Sr", "4e", 0, 0.125, 0.25], ["C", "8f", 0.0912, 0.1765, 0.9411], ["C", "8f", 0.1375, 0.2603, 0.0839], ["C", "8f", 0.2142, 0.4284, 0.9738], ["C", "8f", 0.2267, 0.0767, 0.0717], ["O", "4e", 0, 0.5046, 0.25], ["O", "8f", 0.0406, 0.1687, 0.975], ["O", "8f", 0.0804, 0.2732, 0.4815], ["O", "8f", 0.1037, 0.1191, 0.8033], ["O", "8f", 0.1864, 0.4127, 0.446], ["N", "8f", 0.195, 0.2649, 0.0438], ["H", "8f", 0.011, 0.4066, 0.8474], ["H", "8f", 0.0873, 0.2227, 0.5986], ["H", "8f", 0.1175, 0.329, 0.4655], ["H", "8f", 0.1244, 0.4109, 0.1158], ["H", "8f", 0.1385, 0.1655, 0.1966], ["H", "8f", 0.2014, 0.0453, 0.5005], ["H", "8f", 0.2323, 0.0363, 0.2073]], "relaxed_in": "r²SCAN+rVV10", "starting_structure": "a measured one from the Crystallography Open Database", "slab": {"atoms": 204, "thickness_A": 19.1, "surface_cell": {"a": 7.96, "b": 12.22, "gamma": 100.5}}}, "values": {"mean_surface_energy_J_per_m2": null, "ionisation_energy_eV": null, "electron_affinity_eV": null}, "ground_state": {"method": "r²SCAN+rVV10", "program": "dft", "energy_above_hull_meV_per_atom": 127, "magnetic_order": "none"}, "notes_on_the_results": {"notes": ["As cut, the slab has an electric field inside, from a polar cut or from charge that passes between its sides, and it wasn't relaxed. Another termination of this face needn't have one. Such a field tilts a slab's levels, and makes its energy depend on its thickness. So its figures are unreliable, and none is given as a value.", "The remaining notes are on the crystal's structure and ground state.", "Its volume ends 5% smaller than in the measured structure from which it began."], "on_the_method": {"known_error": "None applies, since it gives no value."}}, "run_times": {"this_property": ["The learned potential PET-OMat, first guess at the structure, which DFT may not use (68 atoms): 21 s on 4 vCPUs (AMD EPYC).", "The learned potential PET-OMat, screening and relaxations of candidate slabs, 7 runs: from 9 s (at most 128 atoms) to 21 min (at most 200 atoms, 4 faces) on 16 vCPUs, summing to 52 min.", "r²SCAN+rVV10 single point, 25 runs: from 7 s (68 atoms, 24 k-points) to 13 min (204 atoms, 45 k-points, cell with vacuum) on 16 vCPUs, summing to 54 min.", "r²SCAN+rVV10 relaxation in a fixed cell, 6 runs (cell with vacuum): from 63 s (136 atoms, 9 k-points, 12 steps) to 3.8 min (136 atoms, 6 k-points, 19 steps) on 16 vCPUs, summing to 13 min.", "r²SCAN+rVV10 single point with band energies, 5 runs: from 4 s (68 atoms, 9 k-points, bands at 1 k-point) to 1.8 min (204 atoms, 8 k-points, bands at 17 k-points, cell with vacuum) on 16 vCPUs, summing to 5.0 min.", "HSE06 single point with band energies (68 atoms, 9 k-points, bands at 2 k-points): 22 s on 16 vCPUs (AMD EPYC).", "HSE06 single point, 3 runs (cell with vacuum): from 23 s (68 atoms, 4 k-points) to 69 s (136 atoms, 2 k-points) on 16 vCPUs (AMD EPYC), summing to 2.1 min.", "Together these used 34 vCPU-hours.", "These runs were for 7 cuts of its faces together."]}}